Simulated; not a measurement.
{"title": "Ni dissolved in HfC", "series": ["Guests in HfC, between the sites", "Guests in HfC, on the C site", "Guests in HfC, on the Hf site", "Ni in conducting carbides, between the sites", "Ni in conducting carbides, on a metal's site", "Ni in conducting carbides, on a non-metal's site"], "method": "Plane-wave PAW DFT in our DFT code, in a neutral periodic cell of the ideal crystal, of fixed size, at 0 K, with no zero-point energy or spin–orbit coupling. The learned potential PET-OMat-S 1.0 proposed starting structures, and gives none of the values. r²SCAN relaxed them with quicker settings: a 2×2×2 k-mesh, a smearing of 0.2 eV, coarser grids, larger cores for a host's late metals, and plane waves that fade out around 390 eV. r²SCAN's energies are single points at those structures, on a 5×5×5 mesh (interpolated from a coarser one) with that cutoff at 510 eV and a search for lower electronic and magnetic states, and are extrapolated from a smearing of 0.1 eV to none. PBEsol, RPBE and optB86b-vdW gave single points on the coarse mesh, with spin only where r²SCAN has moments and with those structures stretched to each one's own lattice, and take r²SCAN's correction for the mesh.", "definitions": "A solution energy is that of putting one guest atom in the crystal, and is positive where that costs energy. The guest comes from face-centred cubic Ni, whose atoms' moments, in μB, are 0.7 in r²SCAN, 0.6 in PBEsol, 0.7 in RPBE and 0.6 in optB86b-vdW. A removed host atom goes to a reservoir at either of two limits. Each is where the host meets that pure element (hexagonal close-packed Hf; diamond) or, if that comes first, where the other element's vacancies cost nothing. Each method has its own limits, which are named as in r²SCAN. These are outer bounds, which ignore antisites, the host's other compounds and any that the guest would form. A relaxation volume is by how much the defect would swell a free crystal, from the cell's pressure. The strain energy is roughly what that swelling would take off the solution energy, and hasn't been taken off. A route's highest saddle includes the making of any vacancy, and so is its activation energy in equilibrium, along its easiest direction. Routes and sites that aren't listed aren't compared, and may be lower.", "known_errors": "These solution energies haven't been checked against measurements. Interstitials' barriers in compounds haven't been checked against measurements. In compounds, activation energies were on average 51% off the measured ones, and 9 of 10 were too high. That misses our mark for the values. In tests, a final mesh 1.6 times as dense moved 9 solution energies by 0.03 eV on average (0.9% of their size, and 0.06 eV at most). Cells of twice the size moved 15 solution energies by 0.05 eV on average (1.4% of their size, and 0.19 eV at most). VASP in our DFT code's place moved 9 solution energies by 0.01 eV on average (0.3% of their size, and 0.03 eV at most).", "doubts": ["Some of these results are doubtful; see the notes after them."], "host": {"name": "HfC", "structure": "rock salt", "space_group": "Fm-3m (225)", "r²SCAN lattice constants, Å": [4.641, 4.641, 4.641], "r²SCAN bulk modulus, GPa": 245, "supercell": "128 sites, at least 13.13 Å from their images", "formation energy, eV per atom": {"r²SCAN": -1.14, "PBEsol": -1.0, "RPBE": -0.97, "optB86b-vdW": -1.05}, "r²SCAN mean Bader charges, e": {"Hf": 2.07, "C": -2.07}, "r²SCAN chemical potentials, in eV from the pure elements'": {"Hf-rich (where C vacancies cost nothing)": {"Hf": -0.84, "C": -1.44}, "C-rich": {"Hf": -2.28, "C": 0.0}}}, "sites": {"on the Hf site": {"solution energy, eV": {"against pure Hf": {"r²SCAN": 6.11, "PBEsol": 6.0, "RPBE": 5.68, "optB86b-vdW": 5.89}, "Hf-rich (where C vacancies cost nothing)": {"r²SCAN": 5.28, "PBEsol": 5.21, "RPBE": 4.85, "optB86b-vdW": 5.21}, "C-rich": {"r²SCAN": 3.83, "PBEsol": 4.0, "RPBE": 3.73, "optB86b-vdW": 3.79}}, "agreement": "r²SCAN, PBEsol, RPBE and optB86b-vdW put its value against pure Hf from 5.68 to 6.11 eV, a spread of 7% of r²SCAN's value.", "in r²SCAN": {"guest's nearest atoms' distances, Å": {"C": [2.29, 2.29, 2.29, 2.29, 2.29, 2.29]}, "guest's Bader charge, e": 0.74, "guest's Bader volume, Å³": 10.3, "guest's moment, μB": 0.0, "relaxation volume, Å³": -5.4, "those distances in the perfect crystal, Å": {"C": [2.32, 2.32, 2.32, 2.32, 2.32, 2.32]}, "guest's distance from the site, Å": 0.0, "largest move of a host atom, Å": 0.03, "strain energy of the fixed cell, eV": 0.01, "atoms around the guest (x y z from it, Å)": "C -2.29 0.00 0.00; C 0.00 0.00 -2.29; C 0.00 -2.29 0.00; C 2.29 0.00 0.00; C 0.00 2.29 0.00; C 0.00 0.00 2.29; Hf -2.30 0.00 -2.30; Hf 0.00 2.30 -2.30; Hf -2.30 -2.30 0.00; Hf 2.30 -2.30 0.00; Hf 0.00 -2.30 -2.30; Hf 2.30 0.00 -2.30; Hf -2.30 2.30 0.00; Hf -2.30 0.00 2.30; Hf 2.30 2.30 0.00; Hf 0.00 -2.30 2.30; Hf 0.00 2.30 2.30; Hf 2.30 0.00 2.30"}}, "on the C site": {"solution energy, eV": {"against pure C": {"r²SCAN": 3.66, "PBEsol": 3.32, "RPBE": 3.28, "optB86b-vdW": 3.31}, "Hf-rich (where C vacancies cost nothing)": {"r²SCAN": 2.21, "PBEsol": 2.11, "RPBE": 2.16, "optB86b-vdW": 1.9}, "C-rich": {"r²SCAN": 3.66, "PBEsol": 3.32, "RPBE": 3.28, "optB86b-vdW": 3.31}}, "agreement": "r²SCAN, PBEsol, RPBE and optB86b-vdW put its value against pure C from 3.28 to 3.66 eV, a spread of 10% of r²SCAN's value.", "in r²SCAN": {"guest's nearest atoms' distances, Å": {"Hf": [2.46, 2.46, 2.46, 2.46, 2.47, 2.47]}, "guest's Bader charge, e": -1.23, "guest's Bader volume, Å³": 16.0, "guest's moment, μB": 0.0, "relaxation volume, Å³": 8.8, "those distances in the perfect crystal, Å": {"Hf": [2.32, 2.32, 2.32, 2.32, 2.32, 2.32]}, "guest's distance from the site, Å": 0.0, "largest move of a host atom, Å": 0.15, "strain energy of the fixed cell, eV": 0.04, "atoms around the guest (x y z from it, Å)": "Hf -2.46 0.00 0.00; Hf 0.00 -2.46 0.00; Hf 0.00 0.00 2.46; Hf 0.00 0.00 -2.46; Hf 0.00 2.47 0.00; Hf 2.47 0.00 0.00; C -2.32 -2.32 0.00; C -2.32 0.00 -2.32; C 0.00 -2.32 -2.32; C 2.33 0.00 2.33; C 0.00 2.33 2.33; C -2.32 0.00 2.33; C 0.00 -2.32 2.33; C 2.33 2.33 0.00; C -2.32 2.33 0.00; C 2.33 -2.32 0.00; C 2.33 0.00 -2.33; C 0.00 2.33 -2.33"}}, "added, as an interstitial": {"solution energy, eV": {"r²SCAN": 4.96, "PBEsol": 4.95, "RPBE": 4.9, "optB86b-vdW": 4.98}, "agreement": "r²SCAN, PBEsol, RPBE and optB86b-vdW put it from 4.90 to 4.98 eV, a spread of 2% of r²SCAN's value.", "in r²SCAN": {"form": "The guest lies off the sites, 2.01 Å from the nearest.", "guest's nearest atoms' distances, Å": {"C": [2.02, 2.02, 2.02, 2.02], "Hf": [2.27, 2.28, 2.28, 2.28]}, "guest's Bader charge, e": -0.04, "guest's Bader volume, Å³": 8.8, "guest's moment, μB": 0.0, "relaxation volume, Å³": 15.3, "atoms around the guest (x y z from it, Å)": "C -1.17 -1.17 -1.17; C -1.17 1.17 1.17; C 1.17 1.17 -1.17; C 1.17 -1.17 1.17; Hf -1.31 1.31 -1.31; Hf -1.31 -1.31 1.31; Hf 1.31 -1.31 -1.31; Hf 1.31 1.31 1.31", "strain energy of the fixed cell, eV": 0.11}}}, "compared": {"Hf-rich (where C vacancies cost nothing)": {"lowest of these sites": {"r²SCAN": "C site", "PBEsol": "C site", "RPBE": "C site", "optB86b-vdW": "C site"}, "each route's highest saddle over the guest on its lowest site, or in a pair with a vacancy where that lies lower, eV": {"as an interstitial": {"r²SCAN": 4.13, "PBEsol": 4.25, "RPBE": 4.05, "optB86b-vdW": 4.41}, "by Hf vacancies": {"r²SCAN": 13.94, "PBEsol": 13.82, "RPBE": 12.48, "optB86b-vdW": 14.22}, "by C vacancies": {"r²SCAN": 3.16, "PBEsol": 3.01, "RPBE": 2.88, "optB86b-vdW": 3.14}}, "such a pair's depth under the lowest site, with its vacancy paid for and with no clusters, eV": {"on C sites": {"r²SCAN": 0.14, "PBEsol": 0.18, "RPBE": 0.16, "optB86b-vdW": 0.17}}, "lowest of these routes": {"r²SCAN": "by C vacancies", "PBEsol": "by C vacancies", "RPBE": "by C vacancies", "optB86b-vdW": "by C vacancies"}}, "C-rich": {"lowest of these sites": {"r²SCAN": "C site", "PBEsol": "C site", "RPBE": "C site", "optB86b-vdW": "C site"}, "each route's highest saddle over the guest on its lowest site, eV": {"as an interstitial": {"r²SCAN": 2.54, "PBEsol": 2.85, "RPBE": 2.78, "optB86b-vdW": 2.83}, "by Hf vacancies": {"r²SCAN": 9.47, "PBEsol": 9.99, "RPBE": 8.97, "optB86b-vdW": 9.81}, "by C vacancies": {"r²SCAN": 4.46, "PBEsol": 4.05, "RPBE": 3.84, "optB86b-vdW": 4.39}}, "lowest of these routes": {"r²SCAN": "as an interstitial", "PBEsol": "as an interstitial", "RPBE": "as an interstitial", "optB86b-vdW": "as an interstitial"}}}, "notes_on_the_results": {"doubts": ["The route by Hf vacancies has doubts, which its own record lists."]}, "run_times": ["r²SCAN relaxation of the perfect supercell, in our DFT code (128 atoms): 133 s on 16 vCPUs (AMD EPYC).", "r²SCAN single points at the full cutoff, on the fine mesh with a search for lower electronic states, and on the coarse mesh, in our DFT code, 5 runs (128 to 129 atoms): 688 to 3,174 s each on 32 vCPUs (AMD EPYC, Intel Xeon).", "single points in PBEsol, RPBE, optB86b-vdW, in our DFT code, 4 runs (128 to 129 atoms): 260 to 724 s each on 8 vCPUs (AMD EPYC).", "relaxations of a reference crystal or molecule in each functional, in our DFT code, 8 runs (1 to 8 atoms): 5 to 22 s each on 8 vCPUs (AMD EPYC).", "a search for single sites' forms with the learned potential PET-OMat-S 1.0, which only proposes structures, 2 runs (128 atoms): 64 to 84 s each on 4 vCPUs (AMD EPYC).", "r²SCAN relaxations of one site, in our DFT code, 2 runs (128 atoms): 624 to 749 s each on 8 vCPUs (Intel Xeon).", "a search for forms and paths with the learned potential PET-OMat-S 1.0, which only proposes structures (129 atoms): 885 s on 8 vCPUs (AMD EPYC).", "a stretch of the search for the lowest path, which is many r²SCAN relaxations and elastic bands, in our DFT code, 2 runs (129 atoms): 3 to 3,509 s each on 16 vCPUs (Intel Xeon).", "single points in HSE06, in our DFT code (129 atoms): 112 s on one H100."]}